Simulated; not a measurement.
{"formula": "Fe9ZnGe2", "space_group": "I4/mmm", "property": "relaxed structure and formation energy", "method": {"name": "r²SCAN", "program": "dft", "known_error": "On magnetic metals in our tests, it missed measured formation enthalpies by 0.08 eV per atom and volumes by 2% on average. Its competing phases and elements may have used any of our builds. Put on one zero, their energies agreed within 0.13 meV per atom in nine of ten, but about one magnetic run in fifty ended in another state."}, "notes": ["A learned potential took the relaxation's first steps, and DFT finished it. No distortion of lower symmetry was looked for, except any that an order of spins or orbitals brings, so the crystal may be unstable against one.", "The hull is built from a list of measured and predicted phases of these elements, in the same method. Most of those were relaxed by a learned potential and then loosely by DFT, which in a few left the potential's cell as it was.", "In our tests the cohesive energies of 22 transition metals missed by 0.4 eV per atom on average, and a compound carries its elements' errors in proportion.", "The states at the Fermi level are averaged over about 0.1 eV.", "A label such as Fe1 counts that element's sites, in the structure's order.", "The formation energy is relative to ferromagnetic bcc Fe, hcp Zn and diamond Ge.", "Our list of phases has no other structure of this formula, so none was compared.", "r²SCAN puts the magnetic metals Cr, Fe and Co too low in energy beside many of their compounds, so one that has been made can seem unstable, most of all where that element is among its competing phases. In our tests, the formation energies of CoSb, Co₂P, Zr₂Co, HfCo₂, FeGe, FeSi and Cr₃Si lay about 0.1 to 0.2 eV per atom above measured ones, but those of Pt's alloys with Cr or Fe (CrPt₃, FePt, FePt₃ and Fe₃Pt) lay about as far below.", "r²SCAN can give a metal moments that are too large, or that the real one lacks, and can choose the wrong order."], "values": {"formation_energy_eV_per_atom": -0.01, "energy_above_hull_meV_per_atom": 51, "cohesive_energy_eV_per_atom": 4.28, "band_gap_eV": 0.0, "states_at_fermi_level_per_eV_per_atom": 0.5, "unenhanced_sommerfeld_coefficient_mJ_per_K2_per_mol_of_atoms": 1.18, "density_g_per_cm3": 8.16, "volume_Å3_per_atom": 12.1, "magnetic_order": "ferromagnetic", "kind_of_order_is_decided_in_this_method": true, "net_moment_μB_per_formula_unit": 22.91, "dimensions_of_bonding": 3, "is_polar": false, "nearest_neighbours_Å": {"Fe–Fe": 2.53, "Fe–Ge": 2.53, "Fe–Zn": 2.53}, "neighbours": {"Fe1": "8 Fe at 2.53 Å and 4 Zn at 2.68 Å [cuboctahedron]", "Fe2": "8 Fe (4 at 2.53 and 4 at 2.68 Å) and 4 Ge at 2.53 Å [cuboctahedron]", "Fe3": "8 Fe (4 at 2.53 and 4 at 2.55 Å) and 4 Ge at 2.68 Å [cuboctahedron]", "Fe4": "8 Fe (2 at 2.53, 2 at 2.55 and 4 at 2.68 Å), 2 Zn at 2.53 Å and 2 Ge at 2.54 Å [cuboctahedron]", "Zn": "12 Fe (8 at 2.53 and 4 at 2.68 Å) [cuboctahedron]", "Ge": "12 Fe (4 at 2.53, 4 at 2.54 and 4 at 2.68 Å) [cuboctahedron]"}, "shortest_distances_of_other_pairs_Å": {"Zn–Zn": 3.8, "Ge–Ge": 3.8}, "lowest_mixture_of_other_formulas": [{"formula": "Fe3Ge", "space_group": "Pm-3m", "share_of_atoms": 0.525, "formation_energy_eV_per_atom": -0.075, "structure_is_from": "the Materials Project"}, {"formula": "Fe9Ge", "space_group": "C2/m", "share_of_atoms": 0.355, "formation_energy_eV_per_atom": -0.05, "structure_is_by_analogy": true}, {"formula": "Fe4Zn9", "space_group": "I-43m", "share_of_atoms": 0.12, "formation_energy_eV_per_atom": -0.031, "structure_is_from": "the Materials Project"}], "energy_above_that_mixture_meV_per_atom": 51}, "structure": {"cell": {"a": 3.796, "c": 20.159}, "sites": [["Fe", "2a", 0, 0, 0], ["Fe", "4d", 0, 0.5, 0.25], ["Fe", "4e", 0, 0, 0.3326], ["Fe", "8g", 0, 0.5, 0.0832], ["Zn", "2b", 0, 0, 0.5], ["Ge", "4e", 0, 0, 0.1667]], "relaxed_in": "r²SCAN", "before_relaxation": {"source": "a calculated one, made by putting other elements into a structure from the Materials Project or the Crystallography Open Database and relaxing it with the learned potential PET-OMat", "space_group": "I4/mmm", "cell": {"a": 3.717, "c": 20.847}, "sites": [["Fe", "2a", 0, 0, 0], ["Fe", "4d", 0, 0.5, 0.25], ["Fe", "4e", 0, 0, 0.3326], ["Fe", "8g", 0, 0.5, 0.0842], ["Zn", "2b", 0, 0, 0.5], ["Ge", "4e", 0, 0, 0.1678]]}}, "run_times": {"relaxation_and_ground_state": ["The learned potential PET-OMat, first guess at the structure, which DFT may not use (12 atoms): 6 s on 4 vCPUs (AMD EPYC).", "r²SCAN single point, 20 runs: from 9 s (12 atoms, 324 k-points, spin-polarised, light settings) to 2.7 min (24 atoms, 324 k-points, spin-polarised) on 4 vCPUs, summing to 12 min.", "r²SCAN single point, 6 runs (spin-polarised): from 15 s (24 atoms, 200 k-points, light settings) to 37 s (48 atoms, 100 k-points, light settings) on 16 vCPUs, summing to 2.8 min.", "r²SCAN relaxation, 3 runs (spin-polarised): from 44 s (12 atoms, 256 k-points, 7 steps) to 1.9 min (24 atoms, 128 k-points, 6 steps) on 4 vCPUs (Intel Xeon 6975P-C), summing to 3.7 min.", "r²SCAN relaxation (24 atoms, 128 k-points, spin-polarised, 9 steps): 61 s on 16 vCPUs (Intel Xeon).", "r²SCAN single point (12 atoms, 324 k-points, spin-polarised, light settings): 79 s on 4 vCPUs (Intel Xeon 6975P-C).", "r²SCAN single point with band energies (12 atoms, 675 k-points, bands at 157 k-points, spin-polarised): 19 s on 16 vCPUs (AMD EPYC).", "Together these used 2.2 vCPU-hours."]}}